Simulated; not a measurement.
{"formula": "LiOH", "space_group": "P4/nmm", "property": "relaxed structure and ground state", "method": {"name": "r²SCAN", "program": "dft", "in_general": "The crystal is relaxed with density functional theory in a plane-wave PAW code, using r²SCAN, a meta-GGA functional, with spin. DFT starts from a learned potential's guess (PET-MAD or PET-OMat) where that lies near the starting structure, and from the starting structure too where the guess goes far. A few collinear magnetic orders are tried wherever a moment survives, and the relaxation keeps the starting symmetry unless such an order lowers it. All this is at 0 K, for perfectly ordered crystals, without zero-point energy, spin–orbit coupling, a Hubbard U or long-range dispersion forces."}, "structure": {"origin_choice": 2, "cell": {"a": 3.51, "c": 4.28}, "sites": [["Li", "2a", 0.75, 0.25, 0], ["O", "2c", 0.25, 0.25, 0.1977], ["H", "2c", 0.25, 0.25, 0.4219]], "relaxed_in": "r²SCAN", "starting_structure": "a measured one from the Crystallography Open Database", "before_relaxation": {"space_group": "P4/nmm", "origin_choice": 2, "cell": {"a": 3.546, "c": 4.334}, "sites": [["Li", "2a", 0.75, 0.25, 0], ["O", "2c", 0.25, 0.25, 0.1941], ["H", "2c", 0.25, 0.25, 0.4072]]}}, "values": {"volume_Å3_per_atom": 8.79, "density_g_per_cm3": 1.51, "formation_energy_eV_per_atom": -1.642, "cohesive_energy_eV_per_atom": 3.89, "band_gap_eV": 4.86, "least_direct_gap_eV": 4.86, "magnetic_order": "none"}, "measured": ["Measured at an unlisted temperature: a = 3.546 Å and c = 4.334 Å (Wyckoff, Crystal Structures, volume 1, 1963; COD 9008958). The relaxed volume is 3.2% smaller. In the measured cell, the relaxed fractional coordinates put every atom within 0.07 Å of its measured place."], "notes_on_the_results": {"notes": ["Relaxed LiOH: space group P4/nmm, 6 atoms in the primitive cell, 8.79 Å³ per atom, 1.51 g/cm³", "Neighbours: Li has 4 O at 1.95 Å [LiO₄, with angles of 101 and 129°]. O has 1 H at 0.96 Å and 4 Li at 1.95 Å. H has 1 O at 0.96 Å, and faces 4 O at 2.97 Å (O–H···O 123°, beyond van der Waals contact). The shortest Li–Li distance is 2.48 Å.", "The strongest bonds, judged by their lengths, form layers, and the shortest contact between those is H–H at 2.57 Å. Between atoms other than H it is O–O at 3.59 Å.", "Formation energy: −1.642 eV per atom, from bcc Li (space group Im-3m), O₂ molecules and H₂ molecules.", "Cohesive energy: 3.89 eV per atom, from free atoms. The elements' own are Li 1.58, O 2.84, H 2.34.", "Magnetism: no moments survive from a start with parallel spins.", "Band gap (r²SCAN): 4.86 eV, direct, at Γ."]}, "run_times": {"this_calculation": ["r²SCAN single point (6 atoms, 192 k-points, spin-polarised): 3 s on 4 vCPUs (AMD EPYC).", "r²SCAN relaxation, 2 runs (6 atoms): 3 s (720 k-points, 2 steps) and 4 s (192 k-points, 9 steps) on 4 vCPUs (AMD EPYC).", "r²SCAN single point with band energies, 2 runs (6 atoms, 192 k-points): 2 s (bands at 3 k-points) and 3 s (bands at 123 k-points) on 4 vCPUs (AMD EPYC).", "Together these used 60 vCPU-seconds."]}}